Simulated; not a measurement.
{"formula": "YCu2ScO2Se2", "space_group": "P4mm", "property": "Seebeck coefficient against doping and temperature", "of": {"carriers": "electrons"}, "method": {"name": "Boltzmann equation at a constant relaxation time, on r²SCAN's bands with spin–orbit coupling", "program": "The DFT code and BoltzTraP2 26.3.1", "known_error": "In our only tests with gaps over 1 eV in r²SCAN, on three oxides and TiCoSb, whose gaps reach 2.2 eV, it fell short of all 14 measured coefficients, typically by a third. Our checks add no k-points between the lines that a note describes, so a value can occasionally be off by several times what they show, above all where many bands cross near an edge, as in a supercell."}, "notes": ["Each mass is that of one parabolic band with as many electrons and the same conductivity or Seebeck coefficient.", "The values without an axis are for grains of all orientations side by side.", "While one sign of carrier conducts, the coefficient depends on how the relaxation time changes with energy, and not on its length. The second set of values has scattering in proportion to the density of states, which in doped crystals missed measurements by more, nearly always falling short, and sometimes had the wrong sign.", "The highest power factor is sought among the dopings of 10¹⁷ to 10²¹ per cm³ that give the coefficient the carriers' own sign, and leave the Fermi level within 0.5 eV of the gap.", "Doping only moves the Fermi level in the static crystal's bands, which is crude at 10²¹ per cm³. Phonon drag and polarons are left out, and whether the crystal can be so doped or so heated isn't calculated.", "The remaining notes are on the crystal's structure and ground state.", "r²SCAN puts Cu's and Ag's filled d levels too high, so such a compound's gap is typically 0.6 to 1.1 eV too narrow, and can close."], "caution": "Some of these results are doubtful; see the notes after them.", "values": {"net_doping_per_cm3": [1e+18, 1e+19, 1e+20, 1e+21], "seebeck_coefficient_microvolt_per_K": {"300 K": [-577, -379, -185, -41], "600 K": [-648, -450, -253, -79], "900 K": [-678, -491, -294, -110]}, "seebeck_coefficient_with_scattering_by_density_of_states_microvolt_per_K": {"300 K": [-559, -361, -168, -22], "600 K": [-623, -425, -227, -45], "900 K": [-651, -457, -259, -66]}, "seebeck_coefficient_by_axis_microvolt_per_K": {"a": {"300 K": [-598, -399, -202, -48], "600 K": [-668, -469, -271, -96], "900 K": [-688, -515, -318, -137]}, "c": {"300 K": [-568, -370, -176, -35], "600 K": [-635, -437, -240, -63], "900 K": [-669, -472, -275, -82]}}, "conductivity_over_relaxation_time_1e18_per_ohm_m_s": {"300 K": [0.021, 0.21, 2.1, 21], "600 K": [0.021, 0.21, 2.1, 21], "900 K": [0.021, 0.21, 2.1, 19]}, "conductivity_over_relaxation_time_by_axis_1e18_per_ohm_m_s": {"a": {"300 K": [0.01, 0.1, 1.1, 15], "600 K": [0.012, 0.12, 1.3, 15], "900 K": [0.014, 0.13, 1.3, 14]}, "c": {"300 K": [0.042, 0.41, 4.1, 35], "600 K": [0.039, 0.39, 3.9, 32], "900 K": [0.036, 0.36, 3.5, 28]}}, "undoped_seebeck_coefficient_microvolt_per_K": {"600 K": 110, "900 K": 27}, "undoped_seebeck_coefficient_with_scattering_by_density_of_states_microvolt_per_K": {"600 K": -239, "900 K": -335}, "undoped_seebeck_coefficient_by_axis_microvolt_per_K": {"a": {"600 K": 645, "900 K": 382}, "c": {"600 K": -971, "900 K": -734}}, "undoped_conductivity_over_relaxation_time_1e18_per_ohm_m_s": {"600 K": 2.4e-05, "900 K": 0.0032}, "undoped_conductivity_over_relaxation_time_by_axis_1e18_per_ohm_m_s": {"a": {"600 K": 2.4e-05, "900 K": 0.0033}, "c": {"600 K": 2.4e-05, "900 K": 0.0031}}, "undoped_carriers_of_each_sign_per_cm3": {"600 K": 530000000000000.0, "900 K": 7.9e+16}, "fermi_level_above_the_conduction_band_bottom_eV": {"300 K": [-0.11, -0.05, 0.02, 0.21], "600 K": [-0.27, -0.15, -0.02, 0.2], "900 K": [-0.45, -0.27, -0.08, 0.18]}, "conductivity_mass_in_electron_masses": {"300 K": [1.4, 1.4, 1.3, 1.3], "600 K": [1.3, 1.3, 1.3, 1.4], "900 K": [1.4, 1.4, 1.4, 1.5]}, "seebeck_mass_in_electron_masses": {"300 K": [1.9, 1.9, 1.8, 1.4], "600 K": [1.7, 1.6, 1.6, 1.4], "900 K": [1.5, 1.5, 1.5, 1.3]}, "highest_power_factor_over_relaxation_time_1e10_W_per_m_K2_s": {"300 K": 7.4, "600 K": 17, "900 K": 26}, "doping_at_that_power_factor_per_cm3": {"300 K": 2e+20, "600 K": 3e+20, "900 K": 5e+20}, "seebeck_coefficient_at_that_power_factor_microvolt_per_K": {"300 K": -151, "600 K": -155, "900 K": -163}, "gap_of_these_bands_eV": 1.33}, "structure": {"cell": {"a": 3.777, "c": 8.738}, "sites": [["Y", "1a", 0, 0, 0], ["Cu", "2c", 0.5, 0, 0.3764], ["Sc", "1b", 0.5, 0.5, 0.7583], ["O", "2c", 0.5, 0, 0.8634], ["Se", "1a", 0, 0, 0.5595], ["Se", "1b", 0.5, 0.5, 0.1841]], "relaxed_in": "r²SCAN", "starting_structure": "a calculated one from the Open Quantum Materials Database"}, "ground_state": {"method": "r²SCAN", "program": "dft", "energy_above_hull_meV_per_atom": 52, "magnetic_order": "none"}, "notes_on_the_results": {"notes": ["The undoped crystal's own electrons and holes change the coefficient by 10 μV/K or more up to 10¹⁸ per cm³ at 900 K, and the second set's often at heavier doping and lower temperature too. Those values hang on the gap, and on giving electrons and holes the same relaxation time. r²SCAN usually makes a gap too narrow. HSE06 gives these bands a gap of 2.10 eV.", "The bands have a gap of 1.33 eV, against a gap of 1.39 eV without spin–orbit coupling.", "Within 0.3 eV of their bottom, the conduction bands have minima at M (one valley) and at Γ (one valley, 0.27 eV higher). Valleys with a barrier of under 15 meV between them count as one. Where two bands cross, the interpolation can make the crossing look like a valley.", "The sums count the calculated bands' states within 1.2 eV of the band edges, with BoltzTraP2's limit on the Fermi function's argument (fd._FD_XMAX) set to 60. For the second set, our script finds the mean squared velocity at each energy in bins of 0.005 meV, on up to eight randomly shifted k-meshes.", "BoltzTraP2 interpolated the bands from 666 k-points that symmetry leaves distinct, and misses further points near the edges by about 1 meV. The crystal's lattice planes lie up to 8.7 Å apart, so each k-point near a band edge was put on a line of 12 across the zone, at right angles to those planes. As a check, the sums were repeated with lines of half as many, and with a Fourier series that is smoother from one line to the next, each time with other random shifts. That changes the given tables of Seebeck coefficients and conductivities by 1% or less, with a coefficient's size taken as at least 86 μV/K and at most 500.", "The undoped values hang on the gap, and the coefficient above all on the assumption that electrons and holes have the same relaxation time. At 600 and 900 K the two sets disagree even in its sign, so the bands alone don't settle it. At 600 and 900 K they hold only for a perfect crystal, since a real one's defects can outnumber so few carriers. At 300 K so few carriers cross the gap that they aren't given."]}, "run_times": {"this_property": ["r²SCAN+SOC single point with band energies, 3 runs (8 atoms, 72 k-points): from 8 s (bands at 40 k-points) to 22 s (bands at 129 k-points) on 16 vCPUs (AMD EPYC), summing to 49 s.", "r²SCAN+SOC single point with band energies, 2 runs (8 atoms, 72 k-points, bands at 206 k-points): 2.6 to 3.5 min each on 4 vCPUs (Intel Xeon).", "BoltzTraP2, band interpolation and Boltzmann transport, 3 runs (8 atoms, 18 bands): from 22 s (666 irreducible k-points) to 24 s (522 irreducible k-points) on 4 vCPUs (AMD EPYC), summing to 70 s.", "BoltzTraP2, band interpolation and search for valleys (8 atoms, 18 bands, 260 irreducible k-points): 3 s on 4 vCPUs (AMD EPYC).", "Together these used 42 vCPU-minutes."]}}